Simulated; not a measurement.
{"formula": "C21H14N2O", "space_group": "P2_1", "property": "spin–orbit splittings at the band edges", "method": {"name": "r²SCAN with spin–orbit coupling", "program": "dft", "known_error": "In our tests on 11 semiconductors with no atom heavier than tellurium, r²SCAN's split-off energies were typically 5% under the measured ones (in Carrier and Wei, arXiv:cond-mat/0403409), while its gaps are usually too narrow, and its spin splittings have had only one test against measurement (Sakano et al., arXiv:1205.3005)."}, "notes": ["The bands, and so the gap, were made self-consistent with spin–orbit coupling, with no atom moved.", "Coordinates of k are in the reciprocal axes of the conventional cell.", "The remaining notes are on the crystal's structure and ground state.", "In a crystal of molecules, the gap in r²SCAN+rVV10 was typically 35 to 45% narrower than by G₀W₀ in our tests."], "values": {"r²SCAN_gap_without_the_coupling_eV": 2.57, "r²SCAN_gap_with_the_coupling_eV": 2.57, "valence_top_at": "zone-boundary point k = (0.5, 0, 0)", "conduction_bottom_at": "Γ", "valence_spin_splitting_meV": 0, "valence_spin_splitting_coefficient_α_eV_Å": "under 0.05", "conduction_spin_splitting_meV": 0, "conduction_spin_splitting_coefficient_α_eV_Å": "under 0.05"}, "structure": {"cell": {"a": 8.965, "b": 6.11, "c": 13.565, "beta": 91.81}, "sites": [["C", "2a", 0.0374, 0.0009, 0.2967], ["C", "2a", 0.0606, 0.6752, 0.4015], ["C", "2a", 0.0868, 0.1929, 0.5763], ["C", "2a", 0.1088, 0.1667, 0.2427], ["C", "2a", 0.1279, 0.8328, 0.3408], ["C", "2a", 0.1201, 0.5, 0.6897], ["C", "2a", 0.1303, 0.4978, 0.009], ["C", "2a", 0.1338, 0.4902, 0.9079], ["C", "2a", 0.1761, 0.3593, 0.6201], ["C", "2a", 0.2039, 0.6663, 0.0621], ["C", "2a", 0.2122, 0.6496, 0.8543], ["C", "2a", 0.2185, 0.6458, 0.7489], ["C", "2a", 0.2599, 0.1612, 0.229], ["C", "2a", 0.2826, 0.8296, 0.324], ["C", "2a", 0.283, 0.8217, 0.0126], ["C", "2a", 0.2911, 0.816, 0.9088], ["C", "2a", 0.3187, 0.7827, 0.7044], ["C", "2a", 0.3475, 0.9888, 0.2682], ["C", "2a", 0.3777, 0.9694, 0.8575], ["C", "2a", 0.3947, 0.9491, 0.7581], ["C", "2a", 0.3888, 0.5681, 0.5607], ["H", "2a", 0.0426, 0.3013, 0.2132], ["H", "2a", 0.0703, 0.3713, 0.0475], ["H", "2a", 0.0773, 0.3584, 0.8686], ["H", "2a", 0.1278, 0.5427, 0.4321], ["H", "2a", 0.1368, 0.0783, 0.5257], ["H", "2a", 0.1991, 0.6731, 0.1419], ["H", "2a", 0.3123, 0.2904, 0.1875], ["H", "2a", 0.3491, 0.7007, 0.3583], ["H", "2a", 0.3415, 0.9513, 0.0526], ["H", "2a", 0.367, 0.2501, 0.5508], ["H", "2a", 0.4142, 0.8823, 0.5745], ["H", "2a", 0.4349, 0.0988, 0.8985], ["H", "2a", 0.4661, 0.9838, 0.2549], ["H", "2a", 0.467, 0.0596, 0.7192], ["O", "2a", 0.4808, 0.5674, 0.4944], ["N", "2a", 0.3246, 0.3769, 0.59], ["N", "2a", 0.3505, 0.761, 0.6038]], "relaxed_in": "r²SCAN+rVV10", "starting_structure": "a measured one from the Crystallography Open Database"}, "ground_state": {"method": "r²SCAN+rVV10", "program": "dft", "energy_above_hull_meV_per_atom": 165, "magnetic_order": "none"}, "notes_on_the_results": {"notes": ["Without the coupling, neither edge is a threefold level that lies clear of the other bands, so no split-off energy is given.", "Spins at the valence edge: the band's two branches lie within 1 meV of each other. Near the zone-boundary point k = (0.5, 0, 0) they have no splitting that is linear in k, or one with a coefficient under 0.05 eV Å.", "Spins at the conduction edge: the band's two branches lie within 1 meV of each other. Near Γ they have no splitting that is linear in k, or one with a coefficient under 0.05 eV Å.", "The remaining notes are on the crystal's structure and ground state.", "Its volume ends 6% smaller than in the measured structure from which it began. The calculation leaves out thermal and zero-point expansion."]}, "run_times": {"this_property": ["r²SCAN single point, 2 runs (76 atoms): 6 s (12 k-points) and 53 s (48 k-points) on 16 vCPUs.", "r²SCAN single point with band energies, 2 runs (76 atoms, 12 k-points): 20 s (bands at 43 k-points) and 28 s (bands at 31 k-points) on 16 vCPUs.", "r²SCAN+SOC single point with band energies (76 atoms, 12 k-points, with a search for the band edges over many further k-points): 5.9 min on 16 vCPUs (Intel Xeon).", "Together these used 2.1 vCPU-hours."]}}